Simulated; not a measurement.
{"formula": "K2TlLaBr6", "space_group": "R3", "property": "band gap", "method": {"name": "HSE06, without phonons or spin–orbit coupling, but for the values that name the coupling", "program": "dft", "known_error": "In our tests on ten halides of Tl or Pb, HSE06 without spin–orbit coupling missed the measured gap by 0.3 eV on average, either way."}, "notes": ["The change that spin–orbit coupling makes to the gap is from HSE06 made self-consistent with it.", "In our tests on five halides of Tl or Pb, HSE06's gap with the coupling was 0.4 to 1.0 eV narrower than the measured one.", "Coordinates of k are in the reciprocal axes of the conventional cell."], "structure": {"cell": {"a": 8.135, "c": 20.445}, "sites": [["K", "3a", 0, 0, 0], ["K", "3a", 0, 0, 0.4861], ["Tl", "3a", 0, 0, 0.2085], ["La", "3a", 0, 0, 0.6971], ["Br", "9b", 0.0028, 0.381, 0.4371], ["Br", "9b", 0.0532, 0.6682, 0.2722]], "relaxed_in": "r²SCAN+rVV10", "starting_structure": "a calculated one from the Alexandria database"}, "values": {"band_gap_eV": 4.81, "gap_type": "indirect", "valence_top_at": "zone-boundary point k = (0, 0, 1.5)", "conduction_bottom_at": "zone-boundary point k = (0.5, 0, 0.5)", "least_direct_gap_eV": 4.89, "least_direct_gap_at": "zone-boundary point k = (0.5, 0, 0.5)", "band_gap_with_spin_orbit_eV": 4.48, "least_direct_gap_with_spin_orbit_eV": 4.54}, "ground_state": {"method": "r²SCAN+rVV10", "program": "dft", "energy_above_hull_meV_per_atom": 76, "band_gap_eV": 3.9, "band_gap_with_spin_orbit_eV": 3.77, "magnetic_order": "none"}, "run_times": {"this_property": ["HSE06 single point with band energies, 2 runs (10 atoms): 12 s (2×2×2 k-mesh, bands at 1 k-point) and 24 s (16 k-points, bands at 2 k-points) on 16 vCPUs (Intel Xeon).", "HSE06+SOC single point with band energies (10 atoms, 2×2×2 k-mesh, bands at 1 k-point): 40 s on 16 vCPUs (Intel Xeon).", "Together these used 20 vCPU-minutes."]}}